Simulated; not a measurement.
{"formula": "YPS4", "space_group": "I4_1/acd", "property": "infrared spectrum", "method": {"name": "r²SCAN, from the harmonic vibrations at Γ and the Born charges", "program": "dft", "known_error": "In our tests of r²SCAN on 200 measured infrared and Raman lines of 41 crystals, half of the frequencies were within 1.6% and nine in ten within 7%, soft ones worst, but no intensity was compared with a measurement."}, "notes": ["By symmetry, the optical modes are 7A1g + 9B1g + 9B2g + 19Eg, seen in Raman spectra alone; 9A2u + 18Eu, seen in infrared spectra alone; and 8A1u + 9A2g + 8B1u + 8B2u, seen in neither.", "Only a few kinds of bond are examined in naming a mode's motion, so it may also stretch others.", "The lines are at their harmonic, transverse frequencies. Stability away from Γ wasn't calculated. Intensities are areas, averaged over directions and for a mole of the formula as it's written. A relative one has the largest as 100, and is null where symmetry forbids the line. Brackets give the direction of the field that is absorbed. Only the main shares of the kinetic energy are given.", "The remaining notes are on the crystal's structure and ground state.", "The gap in r²SCAN is typically 20 to 30% too narrow, by our tests."], "caution": "The crystal's structure or ground state is in some doubt; see the notes after the results.", "structure": {"origin_choice": 2, "cell": {"a": 10.74, "c": 19.095}, "sites": [["Y", "8a", 0, 0.25, 0.375], ["Y", "8b", 0, 0.25, 0.125], ["P", "16e", 0.0377, 0, 0.25], ["S", "32g", 0.0661, 0.0043, 0.8391], ["S", "32g", 0.0882, 0.1133, 0.0034]], "relaxed_in": "r²SCAN", "starting_structure": "a measured one from the Crystallography Open Database"}, "values": {"infrared_active_lines": 27, "strongest_line_cm-1": 568, "its_intensity_km_per_mol": 745, "total_intensity_km_per_mol": 2335, "highest_polar_longitudinal_frequency_cm-1": 602, "lines": [{"frequency_cm-1": 63, "symmetry": "Eg", "relative_intensity": null, "raman_active": true, "kinetic_energy": "Y 50%, S 40%"}, {"frequency_cm-1": 64, "symmetry": "Eu (⊥ c)", "relative_intensity": 0, "raman_active": false, "kinetic_energy": "S 62%, Y 37%", "motion": "turns PS₄ groups"}, {"frequency_cm-1": 67, "symmetry": "Eg", "relative_intensity": null, "raman_active": true, "kinetic_energy": "S 59%, Y 30%"}, {"frequency_cm-1": 73, "symmetry": "B2g", "relative_intensity": null, "raman_active": true, "kinetic_energy": "Y 47%, S 40%"}, {"frequency_cm-1": 77, "symmetry": "Eu (⊥ c)", "relative_intensity": 0, "raman_active": false, "kinetic_energy": "S 58%, Y 41%"}, {"frequency_cm-1": 77, "symmetry": "Eg", "relative_intensity": null, "raman_active": true, "kinetic_energy": "Y 52%, S 45%"}, {"frequency_cm-1": 81, "symmetry": "A2g", "relative_intensity": null, "raman_active": false, "kinetic_energy": "Y 48%, S 40%"}, {"frequency_cm-1": 82, "symmetry": "B1u", "relative_intensity": null, "raman_active": false, "kinetic_energy": "S 73%, P 27%", "motion": "shifts PS₄ groups"}, {"frequency_cm-1": 85, "symmetry": "Eu (⊥ c)", "relative_intensity": 0, "raman_active": false, "kinetic_energy": "S 69%, P 17%", "motion": "shifts PS₄ groups"}, {"frequency_cm-1": 88, "symmetry": "Eg", "relative_intensity": null, "raman_active": true, "kinetic_energy": "S 60%, Y 39%"}, {"frequency_cm-1": 92, "symmetry": "A2u (∥ c)", "relative_intensity": 0, "raman_active": false, "kinetic_energy": "Y 49%, S 34%, P 17%"}, {"frequency_cm-1": 99, "symmetry": "B1g", "relative_intensity": null, "raman_active": true, "kinetic_energy": "Y 90%"}, {"frequency_cm-1": 99, "symmetry": "B2u", "relative_intensity": null, "raman_active": false, "kinetic_energy": "S 99%", "motion": "turns PS₄ groups"}, {"frequency_cm-1": 99, "symmetry": "B2g", "relative_intensity": null, "raman_active": true, "kinetic_energy": "S 94%", "motion": "turns PS₄ groups"}, {"frequency_cm-1": 106, "symmetry": "B1g", "relative_intensity": null, "raman_active": true, "kinetic_energy": "S 73%, P 23%", "motion": "shifts PS₄ groups"}, {"frequency_cm-1": 106, "symmetry": "Eg", "relative_intensity": null, "raman_active": true, "kinetic_energy": "S 68%, Y 27%", "motion": "turns PS₄ groups"}, {"frequency_cm-1": 110, "symmetry": "A2g", "relative_intensity": null, "raman_active": false, "kinetic_energy": "S 96%", "motion": "turns PS₄ groups"}, {"frequency_cm-1": 113, "symmetry": "A1u", "relative_intensity": null, "raman_active": false, "kinetic_energy": "Y 57%, S 36%"}, {"frequency_cm-1": 113, "symmetry": "Eu (⊥ c)", "relative_intensity": 3, "raman_active": false, "kinetic_energy": "Y 71%, S 27%"}, {"frequency_cm-1": 120, "symmetry": "Eu (⊥ c)", "relative_intensity": 11, "raman_active": false, "kinetic_energy": "S 65%, Y 19%, P 16%"}, {"frequency_cm-1": 120, "symmetry": "B1u", "relative_intensity": null, "raman_active": false, "kinetic_energy": "Y 76%, S 24%"}, {"frequency_cm-1": 120, "symmetry": "A2u (∥ c)", "relative_intensity": 4, "raman_active": false, "kinetic_energy": "S 89%", "motion": "turns PS₄ groups"}, {"frequency_cm-1": 122, "symmetry": "A1g", "relative_intensity": null, "raman_active": true, "kinetic_energy": "S 80%, P 20%", "motion": "shifts PS₄ groups"}, {"frequency_cm-1": 127, "symmetry": "A1u", "relative_intensity": null, "raman_active": false, "kinetic_energy": "S 52%, Y 29%, P 19%", "motion": "shifts PS₄ groups"}, {"frequency_cm-1": 130, "symmetry": "Eg", "relative_intensity": null, "raman_active": true, "kinetic_energy": "S 61%, Y 25%", "motion": "shifts PS₄ groups"}, {"frequency_cm-1": 139, "symmetry": "A2u (∥ c)", "relative_intensity": 28, "raman_active": false, "kinetic_energy": "Y 56%, S 39%", "motion": "stretches Y–S"}, {"frequency_cm-1": 141, "symmetry": "Eu (⊥ c)", "relative_intensity": 1, "raman_active": false, "kinetic_energy": "S 52%, Y 46%"}, {"frequency_cm-1": 142, "symmetry": "Eg", "relative_intensity": null, "raman_active": true, "kinetic_energy": "S 51%, Y 42%", "motion": "stretches Y–S"}, {"frequency_cm-1": 143, "symmetry": "B1g", "relative_intensity": null, "raman_active": true, "kinetic_energy": "Y 79%, S 20%"}, {"frequency_cm-1": 143, "symmetry": "Eu (⊥ c)", "relative_intensity": 20, "raman_active": false, "kinetic_energy": "S 61%, Y 26%", "motion": "shifts PS₄ groups"}, {"frequency_cm-1": 143, "symmetry": "B2g", "relative_intensity": null, "raman_active": true, "kinetic_energy": "S 45%, Y 45%", "motion": "stretches Y–S"}, {"frequency_cm-1": 144, "symmetry": "A2u (∥ c)", "relative_intensity": 0, "raman_active": false, "kinetic_energy": "S 54%, Y 37%", "motion": "stretches Y–S"}, {"frequency_cm-1": 146, "symmetry": "A2g", "relative_intensity": null, "raman_active": false, "kinetic_energy": "S 64%, Y 23%", "motion": "stretches Y–S"}, {"frequency_cm-1": 147, "symmetry": "Eg", "relative_intensity": null, "raman_active": true, "kinetic_energy": "S 80%, Y 16%"}, {"frequency_cm-1": 150, "symmetry": "B2u", "relative_intensity": null, "raman_active": false, "kinetic_energy": "S 73%, P 27%", "motion": "shifts PS₄ groups"}, {"frequency_cm-1": 161, "symmetry": "A2g", "relative_intensity": null, "raman_active": false, "kinetic_energy": "S 63%, P 21%, Y 16%", "motion": "shifts PS₄ groups"}, {"frequency_cm-1": 163, "symmetry": "Eg", "relative_intensity": null, "raman_active": true, "kinetic_energy": "S 53%, Y 37%", "motion": "stretches Y–S"}, {"frequency_cm-1": 164, "symmetry": "B1u", "relative_intensity": null, "raman_active": false, "kinetic_energy": "S 92%", "motion": "turns PS₄ groups"}, {"frequency_cm-1": 165, "symmetry": "B2u", "relative_intensity": null, "raman_active": false, "kinetic_energy": "S 74%, P 26%", "motion": "shifts PS₄ groups"}, {"frequency_cm-1": 166, "symmetry": "A1u", "relative_intensity": null, "raman_active": false, "kinetic_energy": "S 88%", "motion": "turns PS₄ groups"}, {"frequency_cm-1": 166, "symmetry": "Eu (⊥ c)", "relative_intensity": 10, "raman_active": false, "kinetic_energy": "S 58%, Y 33%", "motion": "stretches Y–S"}, {"frequency_cm-1": 167, "symmetry": "A1g", "relative_intensity": null, "raman_active": true, "kinetic_energy": "S 96%", "motion": "turns PS₄ groups"}, {"frequency_cm-1": 169, "symmetry": "B1g", "relative_intensity": null, "raman_active": true, "kinetic_energy": "S 93%", "motion": "turns PS₄ groups"}, {"frequency_cm-1": 170, "symmetry": "B2g", "relative_intensity": null, "raman_active": true, "kinetic_energy": "S 72%, P 25%", "motion": "shifts PS₄ groups"}, {"frequency_cm-1": 177, "symmetry": "Eu (⊥ c)", "relative_intensity": 4, "raman_active": false, "kinetic_energy": "S 64%, Y 36%", "motion": "stretches Y–S"}, {"frequency_cm-1": 183, "symmetry": "Eg", "relative_intensity": null, "raman_active": true, "kinetic_energy": "S 57%, Y 33%", "motion": "stretches Y–S"}, {"frequency_cm-1": 187, "symmetry": "A2u (∥ c)", "relative_intensity": 3, "raman_active": false, "kinetic_energy": "S 86%", "motion": "turns PS₄ groups"}, {"frequency_cm-1": 190, "symmetry": "B2u", "relative_intensity": null, "raman_active": false, "kinetic_energy": "S 95%", "motion": "turns PS₄ groups"}, {"frequency_cm-1": 193, "symmetry": "B2g", "relative_intensity": null, "raman_active": true, "kinetic_energy": "S 97%", "motion": "turns PS₄ groups"}, {"frequency_cm-1": 195, "symmetry": "A2g", "relative_intensity": null, "raman_active": false, "kinetic_energy": "S 85%", "motion": "turns PS₄ groups"}, {"frequency_cm-1": 198, "symmetry": "A1u", "relative_intensity": null, "raman_active": false, "kinetic_energy": "S 94%", "motion": "bends PS₄ groups"}, {"frequency_cm-1": 198, "symmetry": "Eg", "relative_intensity": null, "raman_active": true, "kinetic_energy": "S 65%, Y 34%", "motion": "stretches Y–S"}, {"frequency_cm-1": 202, "symmetry": "B1u", "relative_intensity": null, "raman_active": false, "kinetic_energy": "S 82%", "motion": "bends PS₄ groups"}, {"frequency_cm-1": 205, "symmetry": "Eu (⊥ c)", "relative_intensity": 0, "raman_active": false, "kinetic_energy": "S 71%, Y 28%", "motion": "bends PS₄ groups"}, {"frequency_cm-1": 211, "symmetry": "A1g", "relative_intensity": null, "raman_active": true, "kinetic_energy": "S 93%", "motion": "bends PS₄ groups"}, {"frequency_cm-1": 215, "symmetry": "B1g", "relative_intensity": null, "raman_active": true, "kinetic_energy": "S 78%, Y 15%", "motion": "bends PS₄ groups"}, {"frequency_cm-1": 245, "symmetry": "Eu (⊥ c)", "relative_intensity": 3, "raman_active": false, "kinetic_energy": "S 86%", "motion": "bends PS₄ groups"}, {"frequency_cm-1": 246, "symmetry": "B1g", "relative_intensity": null, "raman_active": true, "kinetic_energy": "S 95%", "motion": "bends PS₄ groups"}, {"frequency_cm-1": 250, "symmetry": "Eg", "relative_intensity": null, "raman_active": true, "kinetic_energy": "S 92%", "motion": "bends PS₄ groups"}, {"frequency_cm-1": 254, "symmetry": "Eu (⊥ c)", "relative_intensity": 1, "raman_active": false, "kinetic_energy": "S 93%", "motion": "bends PS₄ groups"}, {"frequency_cm-1": 256, "symmetry": "B1u", "relative_intensity": null, "raman_active": false, "kinetic_energy": "S 92%", "motion": "bends PS₄ groups"}, {"frequency_cm-1": 258, "symmetry": "A1u", "relative_intensity": null, "raman_active": false, "kinetic_energy": "S 91%", "motion": "bends PS₄ groups"}, {"frequency_cm-1": 259, "symmetry": "B1g", "relative_intensity": null, "raman_active": true, "kinetic_energy": "S 91%", "motion": "bends PS₄ groups"}, {"frequency_cm-1": 259, "symmetry": "Eg", "relative_intensity": null, "raman_active": true, "kinetic_energy": "S 88%", "motion": "bends PS₄ groups"}, {"frequency_cm-1": 261, "symmetry": "A1g", "relative_intensity": null, "raman_active": true, "kinetic_energy": "S 88%", "motion": "bends PS₄ groups"}, {"frequency_cm-1": 272, "symmetry": "A2g", "relative_intensity": null, "raman_active": false, "kinetic_energy": "S 87%", "motion": "bends PS₄ groups"}, {"frequency_cm-1": 273, "symmetry": "B1u", "relative_intensity": null, "raman_active": false, "kinetic_energy": "S 96%", "motion": "bends PS₄ groups"}, {"frequency_cm-1": 278, "symmetry": "A1u", "relative_intensity": null, "raman_active": false, "kinetic_energy": "S 99%", "motion": "bends PS₄ groups"}, {"frequency_cm-1": 281, "symmetry": "A2u (∥ c)", "relative_intensity": 18, "raman_active": false, "kinetic_energy": "S 83%, P 16%", "motion": "bends PS₄ groups"}, {"frequency_cm-1": 283, "symmetry": "Eg", "relative_intensity": null, "raman_active": true, "kinetic_energy": "S 82%, P 16%", "motion": "bends PS₄ groups"}, {"frequency_cm-1": 287, "symmetry": "A1g", "relative_intensity": null, "raman_active": true, "kinetic_energy": "S 100%", "motion": "bends PS₄ groups"}, {"frequency_cm-1": 287, "symmetry": "Eu (⊥ c)", "relative_intensity": 0, "raman_active": false, "kinetic_energy": "S 82%, P 16%", "motion": "bends PS₄ groups"}, {"frequency_cm-1": 291, "symmetry": "B2g", "relative_intensity": null, "raman_active": true, "kinetic_energy": "S 83%, P 17%", "motion": "bends PS₄ groups"}, {"frequency_cm-1": 295, "symmetry": "B2u", "relative_intensity": null, "raman_active": false, "kinetic_energy": "S 89%", "motion": "bends PS₄ groups"}, {"frequency_cm-1": 295, "symmetry": "A2u (∥ c)", "relative_intensity": 0, "raman_active": false, "kinetic_energy": "S 89%", "motion": "bends PS₄ groups"}, {"frequency_cm-1": 295, "symmetry": "Eu (⊥ c)", "relative_intensity": 39, "raman_active": false, "kinetic_energy": "S 85%", "motion": "bends PS₄ groups"}, {"frequency_cm-1": 308, "symmetry": "Eg", "relative_intensity": null, "raman_active": true, "kinetic_energy": "S 84%", "motion": "bends PS₄ groups"}, {"frequency_cm-1": 312, "symmetry": "B2u", "relative_intensity": null, "raman_active": false, "kinetic_energy": "S 95%", "motion": "bends PS₄ groups"}, {"frequency_cm-1": 312, "symmetry": "A2g", "relative_intensity": null, "raman_active": false, "kinetic_energy": "S 92%", "motion": "bends PS₄ groups"}, {"frequency_cm-1": 318, "symmetry": "B2g", "relative_intensity": null, "raman_active": true, "kinetic_energy": "S 93%", "motion": "bends PS₄ groups"}, {"frequency_cm-1": 425, "symmetry": "B1u", "relative_intensity": null, "raman_active": false, "kinetic_energy": "S 100%", "motion": "stretches P–S symmetrically"}, {"frequency_cm-1": 425, "symmetry": "B1g", "relative_intensity": null, "raman_active": true, "kinetic_energy": "S 100%", "motion": "stretches P–S symmetrically"}, {"frequency_cm-1": 430, "symmetry": "Eu (⊥ c)", "relative_intensity": 0, "raman_active": false, "kinetic_energy": "S 100%", "motion": "stretches P–S symmetrically"}, {"frequency_cm-1": 430, "symmetry": "A1u", "relative_intensity": null, "raman_active": false, "kinetic_energy": "S 100%", "motion": "stretches P–S symmetrically"}, {"frequency_cm-1": 432, "symmetry": "Eg", "relative_intensity": null, "raman_active": true, "kinetic_energy": "S 100%", "motion": "stretches P–S symmetrically"}, {"frequency_cm-1": 433, "symmetry": "A1g", "relative_intensity": null, "raman_active": true, "kinetic_energy": "S 100%", "motion": "stretches P–S symmetrically"}, {"frequency_cm-1": 556, "symmetry": "A1g", "relative_intensity": null, "raman_active": true, "kinetic_energy": "P 57%, S 43%", "motion": "stretches P–S antisymmetrically"}, {"frequency_cm-1": 559, "symmetry": "Eg", "relative_intensity": null, "raman_active": true, "kinetic_energy": "P 61%, S 39%", "motion": "stretches P–S antisymmetrically"}, {"frequency_cm-1": 562, "symmetry": "Eu (⊥ c)", "relative_intensity": 4, "raman_active": false, "kinetic_energy": "P 59%, S 41%", "motion": "stretches P–S antisymmetrically"}, {"frequency_cm-1": 565, "symmetry": "B1u", "relative_intensity": null, "raman_active": false, "kinetic_energy": "P 59%, S 41%", "motion": "stretches P–S antisymmetrically"}, {"frequency_cm-1": 568, "symmetry": "Eu (⊥ c)", "relative_intensity": 100, "raman_active": false, "kinetic_energy": "P 62%, S 38%", "motion": "stretches P–S antisymmetrically"}, {"frequency_cm-1": 569, "symmetry": "B1g", "relative_intensity": null, "raman_active": true, "kinetic_energy": "P 58%, S 41%", "motion": "stretches P–S antisymmetrically"}, {"frequency_cm-1": 569, "symmetry": "A1u", "relative_intensity": null, "raman_active": false, "kinetic_energy": "P 58%, S 41%", "motion": "stretches P–S antisymmetrically"}, {"frequency_cm-1": 573, "symmetry": "A2u (∥ c)", "relative_intensity": 57, "raman_active": false, "kinetic_energy": "P 62%, S 38%", "motion": "stretches P–S antisymmetrically"}, {"frequency_cm-1": 576, "symmetry": "A2g", "relative_intensity": null, "raman_active": false, "kinetic_energy": "P 64%, S 36%", "motion": "stretches P–S antisymmetrically"}, {"frequency_cm-1": 577, "symmetry": "B2g", "relative_intensity": null, "raman_active": true, "kinetic_energy": "P 62%, S 37%", "motion": "stretches P–S antisymmetrically"}, {"frequency_cm-1": 578, "symmetry": "Eg", "relative_intensity": null, "raman_active": true, "kinetic_energy": "P 63%, S 37%", "motion": "stretches P–S antisymmetrically"}, {"frequency_cm-1": 581, "symmetry": "A2u (∥ c)", "relative_intensity": 5, "raman_active": false, "kinetic_energy": "P 64%, S 35%", "motion": "stretches P–S antisymmetrically"}, {"frequency_cm-1": 583, "symmetry": "B2u", "relative_intensity": null, "raman_active": false, "kinetic_energy": "P 64%, S 36%", "motion": "stretches P–S antisymmetrically"}, {"frequency_cm-1": 584, "symmetry": "Eu (⊥ c)", "relative_intensity": 0, "raman_active": false, "kinetic_energy": "P 61%, S 38%", "motion": "stretches P–S antisymmetrically"}, {"frequency_cm-1": 589, "symmetry": "Eg", "relative_intensity": null, "raman_active": true, "kinetic_energy": "P 60%, S 39%", "motion": "stretches P–S antisymmetrically"}, {"frequency_cm-1": 595, "symmetry": "A2g", "relative_intensity": null, "raman_active": false, "kinetic_energy": "P 62%, S 38%", "motion": "stretches P–S antisymmetrically"}, {"frequency_cm-1": 600, "symmetry": "B2u", "relative_intensity": null, "raman_active": false, "kinetic_energy": "P 61%, S 39%", "motion": "stretches P–S antisymmetrically"}, {"frequency_cm-1": 601, "symmetry": "B2g", "relative_intensity": null, "raman_active": true, "kinetic_energy": "P 63%, S 37%", "motion": "stretches P–S antisymmetrically"}]}, "ground_state": {"method": "r²SCAN", "program": "dft", "energy_above_hull_meV_per_atom": 0, "magnetic_order": "none"}, "notes_on_the_results": {"notes": ["The Born charges, as means over directions and each element's atoms, are 3.78 for Y, 2.68 for P and −1.62 for S. A line's dipole needn't follow from the mean Born charges, since their principal values run from 1.48 to 3.52 for P and from −2.37 to −0.67 for S.", "The remaining notes are on the crystal's structure and ground state.", "Only estimates put some other structures of this formula higher, so one may still be lower. They rest on stored DFT results in the DFT code's r²SCAN+rVV10, shifted by a fit to the scale of the DFT code's r²SCAN. Only the shift depends on structures that a learned potential relaxed."]}, "run_times": {"this_property": ["r²SCAN DFPT Γ-point phonons, permittivity and Born charges with their ground state (48 atoms, 16 k-points, further k-points of its own for the field's response): 2.5 min on 16 vCPUs (AMD EPYC)."]}}